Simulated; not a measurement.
{"title": "SnH₄(g) → SnH₃* + H*, at two neighbouring rebonded atoms at a step's foot (bare Si and bare Si) on otherwise H-covered Si(001)-2×1 with rebonded SB steps", "sort": "dissociative adsorption", "process": "epitaxy on Si from the vapour, or its doping, pretreatment or contamination", "equation": "SnH₄(g) → SnH₃* + H*", "surface": "H-covered Si(001)-2×1 with rebonded SB steps: a strip of the top layer, three dimers long, that repeats every eight surface spacings. The steps cross its dimer rows, and the lower terrace's first atoms are bonded to their edges. Each dangling bond bears H, except at the reacting site. The site is two neighbouring rebonded atoms at a step's foot (Si and Si), which are bare. What it costs to uncover a site isn't counted. In the equation, * marks a group on the surface.", "molecules": ["stannane"], "series": [{"series": "dissociative adsorption, as the face changes (reaction: SnH₄(g) → SnH₃* + H*; crystal: Si; cover of the other sites: H)", "what_changes": "the face", "here": "(001)-2×1 with rebonded SB steps, at two neighbouring rebonded atoms at a step's foot (bare Si and bare Si)"}, {"series": "dissociative adsorption, as the reaction changes (crystal: Si; face: (001)-2×1 with rebonded SB steps; cover of the other sites: H; at two neighbouring rebonded atoms at a step's foot (bare Si and bare Si))", "what_changes": "the reaction", "here": "SnH₄(g) → SnH₃* + H*"}, {"series": "dissociative adsorption, as the cover of the other sites changes (reaction: SnH₄(g) → SnH₃* + H*; crystal: Si; face: (001)-2×1 with rebonded SB steps; at two neighbouring rebonded atoms at a step's foot (bare Si and bare Si))", "what_changes": "the cover of the other sites", "here": "H"}, {"series": "dissociative adsorption, as the site changes (reaction: SnH₄(g) → SnH₃* + H*; crystal: Si; face: (001)-2×1 with rebonded SB steps; cover of the other sites: H)", "what_changes": "the site", "here": "at two neighbouring rebonded atoms at a step's foot (bare Si and bare Si)"}], "method": {"slab": "The slab has 7 atomic layers, and was built at the bulk's r²SCAN+rVV10 lattice constants. Its lowest two layers are held, as is the underside's ending of H. The top's reconstruction and cover were chosen, and weren't tested against others. For this record DFT relaxed all but the 128 held atoms of the slab's 294 (Si₂₀₄H₉₀), in a periodic cell of 15.37 by 30.75 Å at 90° (4.73 nm²) that is 25 Å high.", "dft": "Plane-wave PAW DFT in our DFT code, with a cutoff of 510 eV (around which the plane waves fade out), the single k-point (0.25, 0.25), Gaussian smearing of 0.02 eV and a dipole correction. Each gas is one molecule in a box, at the same cutoff. Structures were converged on r²SCAN+rVV10's own forces, to 0.03 eV/Å unless a doubt says otherwise, by our optimiser, in which a learned potential only chooses the next point. Each energy is then a single point with a search for lower electronic states, magnetic ones included. The values in HSE06-D3(BJ), rev-vdW-DF2, RPBE and ωB97M-V are such single points on r²SCAN+rVV10's structures, and not those methods' own minima or saddles. RPBE has no dispersion term, so can put a state that dispersion binds, as it does a large adsorbed molecule, far too high.", "search": "Paths were searched with the potential PET-MAD (PET-MAD-S 1.6, learned from r²SCAN without spin), with D3(BJ) added. From 2 choices of reacting atoms it relaxed 80 poses with the bonds half made, tried to climb from 5 of them to saddles, and drove the bonds from 10 other starts, and found 9 paths, repeats included. One of the lowest paths was then tried in DFT. A lower path, or another reaction altogether, may exist. Any barrier between the gas and the path's start wasn't searched for in DFT.", "zero_point_terms": "They are harmonic, from the vibrations of 12 atoms at and around the reacting bonds, with all the others held. Each is for r²SCAN+rVV10's own states, and needn't suit a method whose value is between others."}, "known_errors": ["This sort of step missed our check against measurements. Against 3 measured activation energies of hydrides' and HCl's sticking on Si(001) and Ge(001), with zero-point terms added and the lowest of our mechanisms for each, r²SCAN+rVV10 was off by 0.33 eV on average (98% of their mean size), and too low in each. On the same structures the error was 0.26 eV (77%) in HSE06-D3(BJ), 0.21 eV (62%) in rev-vdW-DF2, 0.19 eV (57%) in RPBE. An apparent activation energy of sticking is only a rough measure of the saddle's energy from the gas.", "In 94 random steps of this kind, a second search with two to four times the tries found a path more than 0.1 eV lower, or one with no barrier, in 6, where barriers averaged 1.0 eV. Six slower ones hadn't ended, and neither search can find a mechanism that wasn't among its routes.", "On our structures, mostly of non-metals, VASP's single points repeated 133 of r²SCAN+rVV10's barriers to 0.008 eV on average (1% of their mean size), and 159 reaction energies to 0.012 eV (1%). A finer k-mesh moved such values by under 0.01 eV on average (under 1%), and by 0.17 eV at most.", "Energies are electronic ones, extrapolated to no smearing, with no zero-point, thermal or entropy terms and no spin–orbit coupling. They hold for this slab and coverage, and the slab's size wasn't varied for this case."], "reacting_bonds": {"site_and_mechanism": "SnH₃ goes to a surface Si atom and H to the other", "bonds_to_form": ["Sn295–Si24", "H296–Si23"], "bonds_to_break": ["Sn295–H296"]}, "outcome": "No barrier was found along this path. DFT followed it downhill to the reacted state. It starts 0.22 eV below the reactants apart, with the gas's nearest atom 2.9 Å from one of the surface's.", "values": [{"quantity": "barrier from the path's start to its end", "definition": "No saddle was found, in r²SCAN+rVV10. The other methods didn't test that.", "eV": {"r²SCAN+rVV10": 0.0}}, {"quantity": "reaction energy", "definition": "The energy of the path's end less that of the reactants apart. It's negative where the step releases energy. The product is the minimum in which this path ends, and may not be the lowest.", "eV": {"r²SCAN+rVV10": -2.8, "HSE06-D3(BJ)": -2.95, "rev-vdW-DF2": -2.76, "RPBE": -2.35, "ωB97M-V": -3.14}, "agreement": "The slab's 4 methods with dispersion agree on the sign, and span 0.38 eV, or 14% of r²SCAN+rVV10's value. RPBE, without dispersion, has the same sign as r²SCAN+rVV10.", "zero_point_term_to_add_eV": {"r²SCAN+rVV10": 0.07}}], "states": {"about": "All of these are r²SCAN+rVV10's, unless a key names another method. An atom's number is its place in the cell, and a bonded neighbour is any atom within about 1.3 times the sum of the covalent radii, which at a saddle can be a mere contact. Energies count from the surface before the step, with any arriving gas far away. Stiff vibrations are the harmonic ones above 1300 cm⁻¹, of the atoms around the reacting bonds alone. Bader's charges are left out where their basins were doubtful, and on a slab with covalent bonds between like atoms, where their signs can mislead. Löwdin's are on another scale, and are too positive by the electrons that their orbitals miss, as their mean shows. Atoms' moments are Hirshfeld's. A slab's gap and edges are those of the whole thin slab at its k-points, surface states and underside included, so they aren't the material's own. Those points omit Γ, so they can overstate even the slab's gap, and serve only to compare states. Where a molecule has no bound empty level, its LUMO is a state of its box. The dipole is the whole cell's, and is positive where its positive end is on top.", "in_order": [{"state": "the surface before the step", "is": "a minimum", "bonded_neighbours_Å": {"Si23": "Si55 2.37, Si54 2.38, Si27 2.50", "Si24": "Si55 2.37, Si56 2.38, Si28 2.50"}, "loewdin_charges_e": {"Si23": 0.04, "Si24": 0.04, "mean of all atoms": 0.04}, "moments_muB": {"cell": 0.0, "Si24": -0.59, "Si23": 0.59}, "gap_eV": {"r²SCAN+rVV10": 1.2, "HSE06-D3(BJ)": 1.56}, "band_edges_from_the_vacuum_eV": {"r²SCAN+rVV10": {"highest_filled": -5.09, "lowest_empty": -3.89}, "HSE06-D3(BJ)": {"highest_filled": -5.27, "lowest_empty": -3.71}}, "dipole_e_Å": 0.45}, {"state": "the arriving gas", "is": "a molecule of SnH₄", "lengths_Å": {"Sn295–H296": 1.7}, "stiff_vibrations_per_cm": [1944, 1950, 1950, 1950], "bonded_neighbours_Å": {"Sn295": "H296 1.70, H298 1.70, H299 1.71, H297 1.71", "H296": "Sn295 1.70"}, "loewdin_charges_e": {"Sn295": 0.6, "H296": -0.1, "mean of all atoms": 0.04}, "homo_lumo_gap_eV": {"r²SCAN+rVV10": 7.91, "HSE06-D3(BJ)": 8.1}}, {"state": "the path's start", "is": "no minimum, but the point from which DFT's free relaxation began, as the potential's search placed it", "energy_eV": -0.22, "lengths_Å": {"Sn295–Si24": 4.27, "H296–Si23": 2.93, "Sn295–H296": 1.71}}, {"state": "the path's end", "is": "a minimum", "energy_eV": -2.8, "lengths_Å": {"Sn295–Si24": 2.57, "H296–Si23": 1.49, "Sn295–H296": 3.79}, "stiff_vibrations_per_cm": [1898, 1908, 1911, 2150], "bonded_neighbours_Å": {"Si23": "H296 1.49, Si55 2.39, Si54 2.40, Si27 2.51", "Si24": "Si55 2.39, Si56 2.40, Si28 2.51, Sn295 2.57", "Sn295": "H298 1.71, H297 1.71, H299 1.71, Si24 2.57", "H296": "Si23 1.49"}, "loewdin_charges_e": {"Si23": 0.16, "Si24": -0.02, "Sn295": 0.47, "H296": -0.05, "mean of all atoms": 0.04}, "gap_eV": {"r²SCAN+rVV10": 1.42, "HSE06-D3(BJ)": 1.85}, "dipole_e_Å": 0.44}]}, "structures": {"about": "Positions in Å of the reacting groups and the atoms that hold them, with the vacuum along +z. The slab is periodic in its plane, so two bonded atoms may be printed a cell apart. The minima and saddles are r²SCAN+rVV10's.", "the path's start": "Si23 7.70 10.64 13.69; Si24 11.51 10.65 13.72; Si27 7.75 13.15 13.57; Si28 11.47 13.15 13.57; Si54 5.75 9.87 12.55; Si55 9.61 9.82 12.55; Si56 13.45 9.87 12.56; Sn295 9.65 11.01 17.54; H296 8.75 10.14 16.37; H297 11.13 10.23 17.88; H298 9.94 12.57 16.92; H299 8.73 11.14 18.97", "the path's end": "Si23 7.72 10.63 13.73; Si24 11.50 10.63 13.74; Si27 7.75 13.13 13.57; Si28 11.47 13.13 13.56; Si54 5.77 9.88 12.56; Si55 9.61 9.85 12.51; Si56 13.45 9.88 12.56; Sn295 11.38 9.75 16.16; H296 7.74 10.14 15.14; H297 12.94 9.57 16.84; H298 10.48 10.83 17.14; H299 10.60 8.23 16.19"}, "run_times": ["relaxations with the learned potential PET-MAD and D3(BJ) (294 atoms): 71 s on 8 vCPUs (AMD EPYC).", "r²SCAN+rVV10 relaxation in our DFT code, with the learned potential PET-MAD choosing the steps, 5 runs (294 atoms): 147 to 1,146 s each on 16 vCPUs (AMD EPYC, Intel Xeon).", "a run of our DFT code that needed more memory, 9 runs (294 to 299 atoms): 165 to 592 s each on 16 vCPUs (AMD EPYC, Intel Xeon).", "r²SCAN+rVV10 single point in our DFT code, with a search for lower electronic states, 7 runs (294 to 299 atoms): 242 to 699 s each on 32 vCPUs (AMD EPYC).", "search for the step's paths with the learned potential PET-MAD and D3(BJ) (299 atoms): 2,476 s on 16 vCPUs (AMD EPYC).", "r²SCAN+rVV10 relaxation of a molecule in our DFT code, with the learned potential PET-MAD choosing the steps (5 atoms): 16 s on 8 vCPUs (AMD EPYC).", "r²SCAN+rVV10 single point of a molecule in our DFT code, with a search for lower electronic states (5 atoms): 17 s on 8 vCPUs (AMD EPYC).", "r²SCAN+rVV10 search for saddles and their ends in our DFT code, with the learned potential PET-MAD choosing the steps (299 atoms): 5,600 s on 16 vCPUs (Intel Xeon).", "rev-vdW-DF2 single point of a molecule in our DFT code, with a search for lower electronic states (5 atoms): 12 s on 8 vCPUs (AMD EPYC).", "RPBE single point of a molecule in our DFT code, with a search for lower electronic states (5 atoms): 8 s on 8 vCPUs (AMD EPYC).", "HSE06-D3(BJ) single point of a molecule in our DFT code, with a search for lower electronic states (5 atoms): 15 s on 8 vCPUs (AMD EPYC).", "ωB97M-V single point of a molecule in our DFT code, with a search for lower electronic states (5 atoms): 65 s on 8 vCPUs (AMD EPYC).", "rev-vdW-DF2 single point in our DFT code, with a search for lower electronic states, 2 runs (294 to 299 atoms): 193 to 197 s each on 32 vCPUs (AMD EPYC).", "RPBE single point in our DFT code, with a search for lower electronic states, 2 runs (294 to 299 atoms): 296 to 358 s each on 16 vCPUs (AMD EPYC, Intel Xeon).", "HSE06-D3(BJ) single point in our DFT code, with a search for lower electronic states, 2 runs (294 to 299 atoms): 47 to 49 s each on one H200.", "ωB97M-V single point in our DFT code, with a search for lower electronic states, 2 runs (294 to 299 atoms): 210 to 289 s each on one H200.", "r²SCAN+rVV10 force constants by finite differences in our DFT code, 2 runs (294 to 299 atoms): 2,963 to 4,461 s each on 16 vCPUs (AMD EPYC).", "r²SCAN+rVV10 force constants by finite differences in our DFT code (5 atoms): 55 s on 8 vCPUs (AMD EPYC)."]}